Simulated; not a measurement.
{"material": "amorphous Hf₆₈Ta₂₀Si₁₂ oxide", "family": "amorphous high-κ oxides", "design": {"base": "Hf", "second": "Ta", "second_percent": 20, "third": "Si", "third_percent": 12, "fourth": null, "fourth_percent": 0, "nitrogen": 0}, "nominal_atomic_percent": {"Hf": 21.94, "O": 67.74, "Si": 3.87, "Ta": 6.45}, "method": "One cell of this glass, which learned potentials quenched from the melt and DFT then relaxed. One cell's values scatter about the glass's. Springs kept the hot anions from pairing. So fast a quench leaves more disorder than a real glass has, and the composition may really crystallise or unmix. VASP then calculated the cells in r²SCAN+rVV10 at one k-point, without spin. A cell counts as relaxed if no force is over 0.15 eV/Å. A learned potential proposes how the ions follow a strain or a field, and directions in which it slides are pinned. That can leave one cell's modulus a fifth too high. The moduli are Voigt's averages, an upper bound. Neighbours are counted within 1.32 times the cation's usual distance to its three nearest anions, and their means are over the cations. The mean bond length averages each kind of bond's median. The formation energy is from the elements' crystals and molecules, whose runs had their own cutoff and k-meshes, with no correction. The electrons' responses are plain r²SCAN's. The spectrum is of independent electrons on a finer mesh, with the empty bands raised by HSE06's shift. Tauc's line is fitted where α is 30,000 to 200,000 per cm, and no gap is given where it ends well below the cells' lowest transitions. The index is at 633 nm, from ε∞ in a finite field, with that spectrum's dispersion.", "check_against_measurements": {"summary": "Against measurements on dense films and bulk glasses of oxides and oxynitrides, this method's mean error, and its root-mean-square error in a change, were: density 1% low and 5% (45 cases); Young's modulus 18% low and 21% (29 cases); index 1% high and 3% (34 cases); dielectric constant κ 3% low and 37% (76 cases); Tauc gap 13% low and 23% (31 cases, and 1 with no value). Over amorphous materials of all sorts, they were 1% high and 2% for 50 bond lengths, and 1% high and 13% for 53 coordination numbers. No formation energy or thermal conductivity was compared.", "properties": {"density": {"bar": "met", "least_change_taken_as_resolved": "12%"}, "Young's modulus": {"bar": "missed, with an error in a change of 21% (23% among films), against a bar of 11% and 64% for predicting no change", "least_change_taken_as_resolved": "26%"}, "refractive index": {"bar": "missed, with an error in a change of 4.1% among films, against a bar of 3.5% and 19% for predicting no change", "least_change_taken_as_resolved": "7%"}, "dielectric constant κ": {"bar": "missed, with an error in a change of 37% (45% among films), against a bar of 15% and 90% for predicting no change", "least_change_taken_as_resolved": "57%"}, "Tauc gap": {"bar": "missed, with an error in a change of 23%, against a bar of 9% and 39% for predicting no change", "least_change_taken_as_resolved": "26%"}, "mean bond length": {"bar": "missed, with an error in a change of 2.7% among films, against a bar of 2% and 22% for predicting no change", "least_change_taken_as_resolved": "4%"}, "mean coordination number": {"bar": "missed, with an error in a change of 13% (15% among films), against a bar of 10% and 69% for predicting no change", "least_change_taken_as_resolved": "17%"}}}, "atoms_in_the_cell": {"Hf": 22, "O": 67, "Si": 4, "Ta": 6}, "density_g_per_cm3": 7.965, "youngs_modulus_gpa": 121.512, "mean_coordination": 5.719, "mean_bond_length_angstrom": 2.029, "formation_energy_ev_per_atom": -3.444, "static_dielectric_constant": 15.553, "refractive_index": 2.003, "tauc_gap_ev": 5.177, "bulk_modulus_gpa": 91.021, "shear_modulus_gpa": 47.558, "electronic_dielectric_constant": 3.893, "hse06_gap_between_levels_at_gamma_ev": 4.915, "failures": [], "structure_from_the_learned_potential": {"cubic_cell_side_angstrom": 10.932, "positions_angstrom": {"Hf": [[8.21, 5.261, 3.242], [7.187, 9.007, 4.0], [9.624, 0.923, 4.288], [10.08, 0.517, 8.0], [3.283, 6.585, 5.758], [7.239, 10.604, 6.906], [5.89, 7.846, 1.31], [9.4, 9.562, 1.706], [3.938, 1.119, 10.21], [9.519, 4.63, 10.741], [4.979, 3.964, 4.307], [2.675, 3.374, 6.916], [0.883, 7.083, 1.777], [1.044, 4.451, 4.183], [3.053, 9.175, 10.67], [10.65, 5.685, 7.561], [5.543, 2.68, 8.056], [0.705, 8.385, 4.724], [4.484, 0.593, 5.051], [7.397, 7.254, 9.152], [6.205, 4.649, 0.654], [6.759, 10.477, 10.08]], "O": [[7.964, 8.822, 6.01], [3.614, 7.673, 9.438], [10.871, 0.856, 9.767], [6.291, 10.479, 5.005], [6.861, 4.002, 7.384], [0.889, 6.729, 8.657], [1.311, 8.142, 0.16], [8.201, 4.184, 1.486], [4.582, 3.18, 6.346], [5.456, 8.748, 3.077], [5.028, 2.087, 3.913], [8.004, 7.053, 4.341], [8.364, 1.972, 3.193], [0.525, 10.687, 4.99], [6.959, 4.229, 4.216], [7.986, 0.163, 0.742], [1.166, 3.019, 0.514], [1.882, 8.239, 6.348], [7.738, 5.499, 10.274], [5.832, 1.317, 9.589], [0.183, 2.251, 4.657], [5.833, 6.287, 8.283], [3.316, 10.573, 6.462], [3.242, 5.216, 7.771], [3.04, 4.603, 5.052], [8.142, 0.504, 8.636], [0.75, 1.449, 7.102], [10.049, 4.38, 8.856], [7.003, 8.456, 10.664], [8.862, 10.129, 3.69], [4.583, 4.449, 2.228], [10.506, 0.474, 1.945], [1.757, 5.419, 2.36], [1.91, 8.59, 3.114], [10.441, 6.06, 0.726], [4.997, 10.28, 0.202], [7.704, 8.633, 2.062], [10.129, 7.211, 6.004], [8.938, 0.693, 6.154], [0.856, 4.406, 6.445], [1.306, 6.485, 4.677], [10.073, 4.848, 3.748], [1.626, 9.315, 8.942], [4.349, 7.956, 6.873], [5.766, 0.98, 6.94], [2.168, 0.216, 0.256], [5.259, 6.387, 0.001], [6.442, 2.581, 0.867], [3.805, 10.319, 9.039], [5.216, 4.16, 9.735], [6.789, 9.253, 8.374], [9.577, 2.541, 0.276], [2.099, 3.089, 3.015], [3.675, 10.27, 3.751], [3.825, 7.406, 4.131], [2.614, 1.807, 5.429], [2.813, 5.128, 10.783], [3.752, 8.284, 1.498], [5.345, 5.667, 5.743], [3.472, 2.34, 8.561], [9.36, 7.194, 8.762], [10.261, 9.536, 7.996], [7.848, 6.27, 6.853], [9.875, 9.068, 10.788], [3.732, 2.44, 0.69], [6.718, 6.169, 2.04], [10.424, 8.148, 2.828]], "Si": [[8.548, 7.337, 5.85], [6.371, 5.467, 6.964], [3.658, 8.734, 3.169], [1.13, 1.195, 5.539]], "Ta": [[0.017, 8.341, 9.371], [8.098, 2.014, 1.353], [3.988, 5.754, 9.496], [0.563, 1.29, 0.488], [2.825, 3.869, 1.498], [3.157, 9.175, 7.586]]}}, "structure_relaxed_by_dft": {"cubic_cell_side_angstrom": 10.891, "positions_angstrom": {"Hf": [[8.166, 5.307, 3.184], [7.113, 8.98, 4.011], [9.565, 0.887, 4.267], [10.019, 0.555, 7.989], [3.204, 6.569, 5.759], [7.202, 10.567, 6.895], [5.854, 7.973, 1.22], [9.367, 9.534, 1.736], [3.688, 1.249, 10.076], [9.528, 4.602, 10.713], [4.964, 3.98, 4.278], [2.626, 3.385, 6.834], [0.96, 7.066, 1.766], [1.017, 4.426, 4.137], [3.053, 9.125, 10.665], [10.567, 5.665, 7.513], [5.519, 2.656, 8.047], [0.629, 8.369, 4.715], [4.462, 0.606, 5.047], [7.349, 7.19, 9.15], [6.216, 4.691, 0.617], [6.728, 10.404, 10.039]], "O": [[7.842, 8.765, 6.042], [3.581, 7.679, 9.319], [10.825, 0.831, 9.772], [6.29, 10.501, 4.976], [6.858, 3.938, 7.347], [0.894, 6.71, 8.553], [1.354, 8.023, 0.084], [8.191, 4.168, 1.473], [4.563, 3.176, 6.346], [5.395, 8.636, 3.102], [4.995, 2.099, 3.899], [7.959, 7.047, 4.324], [8.213, 1.871, 3.215], [0.535, 10.628, 4.985], [6.945, 4.245, 4.166], [7.982, 0.205, 0.707], [1.329, 2.947, 0.323], [1.88, 8.278, 6.306], [7.742, 5.412, 10.188], [5.635, 1.244, 9.629], [0.147, 2.236, 4.646], [5.791, 6.236, 8.206], [3.326, 10.625, 6.537], [3.21, 5.233, 7.705], [3.007, 4.569, 5.01], [8.064, 0.539, 8.628], [0.748, 1.461, 7.09], [10.049, 4.333, 8.828], [7.264, 8.431, 10.64], [8.937, 9.963, 3.801], [4.59, 4.475, 2.21], [10.452, 0.475, 2.035], [1.782, 5.381, 2.363], [1.866, 8.566, 3.13], [10.452, 6.032, 0.711], [5.117, 9.777, 0.267], [7.592, 8.781, 2.081], [10.068, 7.236, 5.996], [8.902, 0.679, 6.158], [0.819, 4.397, 6.39], [1.265, 6.463, 4.705], [10.028, 4.86, 3.697], [1.61, 9.319, 8.891], [4.341, 7.965, 6.784], [5.72, 0.972, 6.937], [2.156, 0.177, 0.297], [5.374, 6.484, 10.736], [6.452, 2.623, 0.789], [3.804, 10.31, 9.11], [5.186, 4.151, 9.675], [6.697, 9.215, 8.359], [9.675, 2.552, 0.417], [2.008, 3.03, 2.919], [3.662, 10.176, 3.804], [3.751, 7.272, 4.09], [2.591, 1.817, 5.37], [2.888, 5.155, 10.766], [3.65, 8.146, 1.53], [5.325, 5.63, 5.706], [3.37, 2.424, 8.512], [9.32, 7.169, 8.755], [10.176, 9.532, 7.985], [7.855, 6.186, 6.824], [9.968, 9.072, 10.812], [3.825, 2.388, 0.763], [6.756, 6.218, 1.943], [10.375, 8.053, 2.775]], "Si": [[8.483, 7.316, 5.84], [6.36, 5.405, 6.911], [3.623, 8.639, 3.188], [1.116, 1.187, 5.519]], "Ta": [[0.028, 8.309, 9.333], [8.068, 2.027, 1.369], [4.0, 5.776, 9.399], [0.54, 1.294, 0.533], [2.858, 3.845, 1.467], [3.16, 9.158, 7.584]]}}, "run_times": ["melt and quench on the learned potential PET-MAD-S 1.6 (with VASP's single points, to correct its pressure), 6 runs (96 to 103 atoms): 5,696 to 6,505 s each on 4 vCPUs (AMD EPYC).", "r²SCAN+rVV10 relaxation in VASP, 6 runs (96 to 103 atoms): 286 to 628 s each on 16 vCPUs (AMD EPYC).", "r²SCAN response to a field in VASP, 4 runs (96 to 103 atoms): 1,604 to 3,162 s each on 16 vCPUs (AMD EPYC).", "r²SCAN+rVV10 force constants in VASP, 4 runs (96 to 103 atoms): 616 to 1,574 s each on 16 vCPUs (AMD EPYC).", "r²SCAN+rVV10 elastic constants in VASP, 5 runs (96 to 103 atoms): 809 to 3,695 s each on 16 vCPUs (AMD EPYC, Intel Xeon).", "HSE06 levels in VASP, 4 runs (96 to 103 atoms): 265 to 429 s each on 16 vCPUs (AMD EPYC).", "r²SCAN optical spectrum in VASP, 4 runs (96 to 103 atoms): 784 to 995 s each on 16 vCPUs (AMD EPYC).", "r²SCAN+rVV10 elastic constants in VASP, with no result: 1,272 s on 16 vCPUs (AMD EPYC)."]}